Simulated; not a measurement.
{"formula": "Y4IrSe3", "space_group": "Cmmm", "property": "electric field gradients and quadrupole couplings", "method": {"name": "r²SCAN", "program": "dft", "known_error": "These runs use the DFT code's usual PAW data, as the ground state did."}, "notes": ["The gradients are for atoms at rest. Vzz is the tensor's principal value of largest size. A coupling is the size of eQVzz/h, for the isotope's tabulated quadrupole moment Q (Stone, IAEA, INDC(NDS)-0833, 2021). A site's number counts its element's sites in the structure's order.", "Spin–orbit coupling is left out, which can move the gradients at and beside Ir. In our tests it moved some heavy elements' by next to nothing, and Bi's in Bi₂Se₃ by over half.", "The gradients are those of the magnetic state, whose order, uneven filling of the orbitals or slight distortion can give a site a gradient or an asymmetry that the structure's symmetry forbids. Where it makes a site's atoms differ, the largest is given. An NQR line leaves out the hyperfine field of that order, which would split it."], "caution": "Some of these results are doubtful; see the notes after them.", "values": {"sites": {"Y1": {"Vzz_1e21_V_per_m2": 3.36, "asymmetry": 0.16}, "Y2": {"Vzz_1e21_V_per_m2": -3.2, "asymmetry": 0.61}, "Ir": {"Vzz_1e21_V_per_m2": 11.2, "asymmetry": 0.87, "Vzz_axis": "along c", "isotope": "191Ir", "quadrupole_coupling_size_MHz": 221, "highest_NQR_line_MHz": 123}, "Se1": {"Vzz_1e21_V_per_m2": 3.61, "asymmetry": 0.27}, "Se2": {"Vzz_1e21_V_per_m2": -3.22, "asymmetry": 0.97}}}, "structure": {"cell": {"a": 8.407, "b": 11.674, "c": 4.014}, "sites": [["Y", "4g", 0.2716, 0, 0], ["Y", "4j", 0, 0.2655, 0.5], ["Ir", "2c", 0.5, 0, 0.5], ["Se", "2d", 0, 0, 0.5], ["Se", "4e", 0.25, 0.25, 0]], "relaxed_in": "r²SCAN", "starting_structure": "a calculated one from the Alexandria database"}, "ground_state": {"method": "r²SCAN", "program": "dft", "energy_above_hull_meV_per_atom": 27, "magnetic_order": "antiferromagnetic"}, "notes_on_the_results": {"notes": ["At Ir, a coarser mesh of k-points changes the gradient by 8%.", "By Löwdin's projections in the DFT code, Ir's d orbitals hold 8.17 electrons, and dxy + dx²−y² − (dxz + dyz)/2 − dz² is −0.04, with z along the axis of Vzz. These counts move charge from anions to cations, so they compare only between sites with like neighbours, and to about 0.03 electron. A positive imbalance makes Vzz more positive, but uneven p orbitals, which aren't counted, often outweigh it.", "The gradient at Ir is less sure than the known error says.", "At Y1, Y2, Se1 and Se2, a coarser mesh of k-points may change the gradient by up to a quarter, or by 0.04 × 10²¹ V/m² where it is small.", "Where the asymmetry is near 1, Vzz's sign and axis say little.", "The remaining notes are on the crystal's structure and ground state.", "Only some starts reach its moments, and DFT often gives such a metal moments that the real one lacks, so this one's may not be real.", "Spin–orbit coupling takes the ground state's density of states at the Fermi level from 0.38 to 0.54 per eV per atom. So large a change may come from a sharp peak, and is then unreliable."]}, "run_times": {"this_property": ["r²SCAN single point with electric field gradients (16 atoms, 480 k-points, spin-polarised): 62 s on 16 vCPUs (Intel Xeon).", "r²SCAN single point with electric field gradients on a coarser k-mesh as a check (16 atoms, 216 k-points, spin-polarised): 50 s on 16 vCPUs (Intel Xeon).", "r²SCAN single point (16 atoms, 216 k-points, spin-polarised): 58 s on 16 vCPUs (AMD EPYC).", "Together these used 45 vCPU-minutes."]}}